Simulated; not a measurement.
{"formula": "Al2Mo3O12", "space_group": "Pbcn", "property": "the electronic and static permittivities, Born charges and optical vibrations at Γ", "method": {"name": "the dielectric response, starting from the crystal as relaxed in PBEsol", "program": "our DFT code", "run_in": "PBEsol", "as_run": ["Our DFT code calculated the response to a field and the vibrations at Γ by perturbation theory in PBEsol, for the relaxed crystal."], "by_quantity": ["birefringence: PBEsol, of the electrons alone, at long wavelengths; in size", "refractive index: PBEsol, of the electrons alone, at long wavelengths"], "in_general": "Perturbation theory gives the electronic permittivity and, except in most magnets, the Born charges. Where it can't take the ground state's functional, another stands in. Harmonic vibrations give the ions' part. Against measurements, r²SCAN's electronic permittivity was typically 5% off (HSE06's 2%), at worst 31% high or 66% low, and the top frequency 3%. Across 120 crystals, r²SCAN's static permittivity was typically 4% off below 20, and 21% above. Our DFT code gives the electrons' response and force constants. A repeat uses VASP. Our own scripts take slopes where runs give only forces or Berry phases, impose symmetry and sum rules, find the modes, and apply Gonze and Lee's formulas."}, "notes": ["Our DFT code calculated the response to a field and the vibrations at Γ by perturbation theory in PBEsol, for the relaxed crystal."], "values": {"electronic_permittivity": 3.18, "static_permittivity": 6.7, "refractive_index": 1.782, "birefringence": 0.023, "lowest_optical_vibration_at_Γ_in_cm⁻¹": 26, "highest_vibration_at_Γ_without_the_longitudinal_shift_in_cm⁻¹": 1025, "highest_vibration_at_Γ_with_the_longitudinal_shift_in_cm⁻¹": 1027}, "structure": {"cell": {"a": 12.613, "b": 9.061, "c": 9.155}, "sites": [["Al", "8d", 0.1188, 0.2503, 0.0348], ["Mo", "4c", 0, 0.5249, 0.25], ["Mo", "8d", 0.1448, 0.104, 0.3813], ["O", "8d", 0.0217, 0.1821, 0.4271], ["O", "8d", 0.0645, 0.3638, 0.8797], ["O", "8d", 0.0948, 0.4117, 0.1634], ["O", "8d", 0.1395, 0.0882, 0.9091], ["O", "8d", 0.1695, 0.1383, 0.1946], ["O", "8d", 0.2445, 0.182, 0.4918]], "relaxed_in": "PBEsol", "starting_structure": "a measured one from the Crystallography Open Database"}, "notes_on_the_results": {"notes": ["Electronic permittivity ε∞, with the ions held: 3.13 along a, 3.22 along b and 3.18 along c, with a mean of 3.18. Well below the gap and above the vibrations, the mean gives a refractive index of 1.782, and the birefringence is 0.023.", "Born charges in e, as means over directions, with their range over an element's sites: Al +4.46, Mo +3.57 to +3.69, O −1.79 to −1.58.", "Static permittivity, with the ions free and the cell held: 6.46 along a, 6.88 along b and 6.87 along c, with a mean of 6.74. Of the 3.56 that the ions add to the mean, 0.43 comes from the vibration at 428 cm⁻¹ (kinetic energy 69% Al and 24% O), 0.33 from that at 421 cm⁻¹ (61% Al and 29% O) and 0.32 from that at 432 cm⁻¹ (57% Al and 34% O). The lowest vibration that adds 0.1 or more is at 333 cm⁻¹ (85% O and 11% Al), and adds 0.18. The polar vibrations' mean frequency, weighted by what each adds and taken over inverse squares, is 350 cm⁻¹. That leaves out those under 93 cm⁻¹, which together add only 0.09.", "Optical vibrations at Γ, without the longitudinal shift, run from 26 to 1025 cm⁻¹, and number 201. The lowest one's kinetic energy is 90% O, and the highest one's 88% O and 11% Mo. With the field that a long polar wave brings, the highest frequency in any direction is 1027 cm⁻¹."]}, "run_times": {"this_calculation": ["Our DFT code, PBEsol DFPT Γ-point phonons, permittivity and Born charges with their ground state (68 atoms, 8 k-points, further k-points of its own for the field's response): 6.2 min on 16 vCPUs (Intel Xeon)."]}}